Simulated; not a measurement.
{"formula": "MgH2", "space_group": "P4_2/mnm", "property": "large polarons", "method": {"name": "r²SCAN, by Fröhlich's model and Feynman's solution of it, from the band masses, the Born charges and the vibrations at Γ", "program": "dft", "known_error": "In our tests on six simple semiconductors and halides, the electrons' coupling lay within 20% of the value that follows from measurements in five (listed by Devreese, arXiv:cond-mat/0004497) and was half of it in CuCl (whose measured phonon we took from memory), and holes, edges of d or f bands and compounds of Pb, Bi or Po weren't tested."}, "notes": ["Masses are in electron masses, at the polar phonons' energy from each band edge, and α is the Fröhlich coupling. The model leaves out short-range forces, which can trap a carrier whatever its α.", "Here k is in the reciprocal vectors of the cell that is given.", "The remaining notes are on the crystal's structure and ground state.", "The gap in r²SCAN is typically 20 to 30% too narrow, by our tests."], "structure": {"cell": {"a": 4.485, "c": 2.996}, "sites": [["Mg", "2a", 0, 0, 0], ["H", "4f", 0.3047, 0.3047, 0]], "relaxed_in": "r²SCAN", "starting_structure": "a measured one from the Crystallography Open Database"}, "values": {"electron_frohlich_coupling": 1.22, "electron_polaron_binding_meV": 173, "electron_polaron_mass_m_e": 0.71, "hole_frohlich_coupling": 2.71, "hole_polaron_binding_meV": 397, "hole_polaron_mass_m_e": null, "mean_longitudinal_polar_phonon_meV": 140}, "ground_state": {"method": "r²SCAN", "program": "dft", "energy_above_hull_meV_per_atom": 0, "magnetic_order": "none"}, "notes_on_the_results": {"notes": ["ε∞ is 3.63 and ε₀ is 9.29, and 1/ε∞ − 1/ε₀, as a mean over directions, is 0.167. The longitudinal polar modes that screen most lie between 92 and 177 meV.", "Electrons, at a point near k = (0.4, 0.4, 0.5): the conductivity mass is 0.57, and α uses ⟨√m⟩² = 0.53. Summed over the polar modes, α is 1.22, and with a mean phonon of 140 meV the length √(ħ/2mω) is 7.2 Å. The polaron is bound by 173 meV, and its mass is 0.71.", "Holes, at a point near k = (0.14, 0.14, 0.04): the conductivity mass is 1.5, and α uses ⟨√m⟩² = 2.7. Summed over the polar modes, α is 2.71, and with a mean phonon of 141 meV the length √(ħ/2mω) is 3.1 Å. The polaron is bound by 397 meV, and its mass is 3.9. With the band's anisotropy, the coupling adds to the polaron's mass, to first order, as α = 4.49 would in a round band. By direction and band, the masses run from about 0.44 to 11 or more, so one mass stands for them only roughly. So heavy a carrier, with so short a length, may really be a small polaron, which this model doesn't describe. The band is no ellipsoid, and by a rough estimate its warping could change the polaron's mass by over a fifth. So the polaron's mass counts as no value. Another valley at Z, 0.10 eV further from the gap, is left out.", "Each band within 0.12 eV of an edge is calculated out to 0.4 Å⁻¹ from it, and interpolated smoothly between the calculated directions. The conductivity mass is from the carriers' mean squared speed in those bands, by Boltzmann's weights. Their kT is set to two fifths of the phonons' energy, so that a parabolic band's current would be carried at that energy.", "For the coupling and the range of masses, a band is taken as a parabola in each direction, which understates α and the polaron's mass where it flattens further out. Where it doesn't reach the phonons' energy, the parabola is fitted where it comes nearest to that, and is rough. In the coupling, a split-off band counts by its Boltzmann factor at 300 K, or is left out if it's over 0.04 eV away and flat in some direction. A polaron's mass is the conductivity mass times the factor that Feynman's whole solution gives for the ellipsoid that best fits its band."]}, "run_times": {"this_property": ["r²SCAN DFPT Γ-point phonons, permittivity and Born charges with their ground state (6 atoms, 144 k-points, further k-points of its own for the field's response): 16 s on 4 vCPUs (AMD EPYC).", "r²SCAN single point with band energies, 7 runs (6 atoms, 144 k-points): from 4 s (bands at 1 k-point) to 7 s (bands at 190 k-points) on 4 vCPUs (AMD EPYC), summing to 36 s.", "r²SCAN single point with band energies (6 atoms, 144 k-points, bands at 359 k-points): 5 s on 4 vCPUs (Intel Xeon).", "Together these used 3.8 vCPU-minutes."]}}